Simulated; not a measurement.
{"formula": "PuSeF", "space_group": "P2_1/m", "property": "relaxed structure and formation energy", "method": {"name": "r²SCAN", "program": "dft", "known_error": "On compounds of Pa to Cm in our tests, with or without rVV10, it missed over 50 measured formation enthalpies by 0.07 to 0.08 eV per atom and 147 volumes by 2.2% on average."}, "notes": ["A learned potential took the relaxation's first steps, and DFT finished it. No distortion of lower symmetry was looked for, except any that an order of spins or orbitals brings, so the crystal may be unstable against one.", "The values with spin–orbit coupling rest on a further run, with no atom moved and the spins started along c. All the others leave it out. With Pa to Cm we haven't tested the coupling's effect on the formation energy against measurement, and it can differ much between functionals and between programs.", "The hull is built from a list of measured and predicted phases of these elements, in the same method. Most of those were relaxed by a learned potential and then loosely by DFT, which in a few left the potential's cell as it was.", "In our tests the cohesive energies of Th to Cm missed by up to 1 eV per atom.", "The density takes Pu's mass number as 244.", "Our list of phases has no other structure of this formula, so none was compared.", "A partly filled 5f shell has several states in r²SCAN, and a calculation can end in one that is up to 0.1 eV per atom above the lowest, with another gap and another ranking of the magnetic orders.", "The moments on plutonium are the spins alone, without the orbital moment, which opposes the spin and is usually as large or larger. The real moments on plutonium, and their order, may be quite different, or they may vanish. With five 5f electrons plutonium's real moment is about 1 μB at most, and with six it is zero, so a larger spin here doesn't mean a larger real moment.", "Plutonium has no stable isotope, so this crystal is radioactive.", "r²SCAN can choose the wrong magnetic order, or give one to a crystal that really has none."], "caution": "Some of these results are doubtful; see the notes after them.", "values": {"formation_energy_eV_per_atom": -2.909, "energy_above_hull_meV_per_atom": 41, "cohesive_energy_eV_per_atom": 5.12, "band_gap_eV": 0.31, "gap_is_direct": true, "least_direct_gap_eV": 0.31, "density_g_per_cm3": 7.75, "volume_Å3_per_atom": 24.43, "magnetic_order": "antiferromagnetic", "kind_of_order_is_decided_in_this_method": false, "net_moment_μB_per_formula_unit": 0.0, "formation_energy_with_spin_orbit_eV_per_atom": -2.872, "band_gap_with_spin_orbit_eV": 0.33, "dimensions_of_bonding": 3, "is_polar": false, "nearest_neighbours_Å": {"Pu–F": 2.4, "Pu–Se": 2.89}, "neighbours": {"Pu": "3 F (2 at 2.40 and 1 at 2.45 Å) and 4 Se (2 at 2.89 and 2 at 3.00 Å)", "Se": "4 Pu (2 at 2.89 and 2 at 3.00 Å)", "F": "3 Pu (2 at 2.40 and 1 at 2.45 Å)"}, "lowest_mixture_of_other_formulas": [{"formula": "Pu2Se3", "space_group": "Pnma", "share_of_atoms": 0.556, "formation_energy_eV_per_atom": -1.955, "structure_is_from": "the Materials Project"}, {"formula": "PuF3", "space_group": "P6_3cm", "share_of_atoms": 0.444, "formation_energy_eV_per_atom": -4.194, "structure_is_by_analogy": true}], "energy_above_that_mixture_meV_per_atom": 41}, "structure": {"cell": {"a": 5.74, "b": 4.239, "c": 6.506, "beta": 112.17}, "sites": [["Pu", "2e", 0.161, 0.25, 0.2925], ["Se", "2e", 0.6873, 0.25, 0.3542], ["F", "2e", 0.9106, 0.25, 0.8936]], "relaxed_in": "r²SCAN", "before_relaxation": {"source": "a calculated one from the Alexandria database", "space_group": "P2_1/m", "cell": {"a": 5.659, "b": 4.144, "c": 6.607, "beta": 110.95}, "sites": [["Pu", "2e", 0.164, 0.25, 0.2921], ["Se", "2e", 0.6957, 0.25, 0.3668], ["F", "2e", 0.883, 0.25, 0.8997]]}}, "notes_on_the_results": {"notes": ["Through its 4 Se and 3 F, Pu shares edges with 8 Pu, and corners with 2 Pu.", "The formation energy is relative to distorted δ-Pu (not its usual form, antiferromagnetic in r²SCAN, unlike the real metal), trigonal Se and F₂ molecules.", "The magnetic order is undecided, since the lowest states are too close to rank with confidence.", "Its gap is called direct or indirect in the zone of the magnetic cell, which is twice as large as the crystal's primitive cell and folds its bands. r²SCAN puts the filled 5f levels of plutonium too high and the empty ones too low, so the real gap may be much wider than r²SCAN's.", "Spin–orbit coupling changes the gap by at most a third, and on average narrows the direct gaps by under a third of the least one, so the bands are taken not to be inverted by it."]}, "run_times": {"relaxation_and_ground_state": ["The learned potential PET-OMat, first guess at the structure, which DFT may not use (6 atoms): 12 s on 4 vCPUs (Intel Xeon).", "r²SCAN single point, 13 runs (spin-polarised): from 57 s (6 atoms, 72 k-points) to 3.3 min (6 atoms, 270 k-points) on 4 vCPUs (Intel Xeon), summing to 25 min.", "r²SCAN single point, 7 runs (12 atoms, spin-polarised): from 23 s (72 k-points, light settings) to 1.8 min (144 k-points) on 16 vCPUs (Intel Xeon), summing to 6.9 min.", "r²SCAN relaxation (6 atoms, 144 k-points, spin-polarised, 9 steps): 95 s on 16 vCPUs (Intel Xeon).", "r²SCAN single point with band energies, 2 runs (12 atoms, 144 k-points, spin-polarised): 93 s (bands at 21 k-points) and 1.8 min (bands at 146 k-points) on 16 vCPUs (Intel Xeon).", "r²SCAN single point with band energies (12 atoms, 40 k-points, bands at 16 k-points, spin-polarised): 2.5 min on 4 vCPUs (Intel Xeon).", "r²SCAN+SOC single point with band energies, 2 runs (12 atoms, 40 k-points): 4.2 min (bands at 16 k-points) and 14 min (with a search for the band edges over many further k-points) on 16 vCPUs (Intel Xeon).", "Together these used 9.9 vCPU-hours."]}}